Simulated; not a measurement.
{"formula": "BaCa5Zn4", "space_group": "P4/mmm", "property": "orbital make-up of the electronic states", "method": {"name": "r²SCAN, with Löwdin's projections of the states", "program": "our DFT code", "known_error": "In our tests on 61 crystals, our DFT code and VASP agreed within 0.05 eV on a centre and 1 point on a share nine times in ten, but another choice of orbitals often changes a share by 10 to 60% of itself, and typically moves a centre by 0.1 eV, or by 0.3 for an early metal's d and 0.7 for a metal's p."}, "notes": ["Our DFT code projects the states on free atoms' orbitals, made orthogonal by Löwdin's method, and our own script averages over energy, so counts and shares are approximate.", "A shell's centre is the mean energy of the middle 80% of its filled states, over all its element's atoms, and its marks are the means around their 10% and 90% points. Its count includes its share of the bonds, so a formally empty shell has one too.", "In our tests against measurement (in arXiv:1505.05245 and arXiv:2007.11150), r²SCAN put the d states of Zn and Cd 1.6 to 3.2 eV too high.", "Energies are from the Fermi level, and states are counted down to −17 eV. A shell may have gaps between its marks, so its centre is a mean and needn't be a level. Weight in a distant band can pull a mark far out, and the centre too.", "Densities of states are of both spins, and are converged to about 5%, except beside narrow peaks and in dips. Those at the Fermi level are averaged over about 0.1 eV, so beside a steep edge they take in its tail.", "The rest of the states lies in shells that aren't named, such as most elements' outer s, or in no orbital, as between the atoms. Most metals' empty p shells aren't projected on, so their neighbours' counts and shares take in part of that weight.", "The empty d shells of Ba and Ca are projected on for the shares, and not for the counts.", "The d shells of Ba and Ca are wide enough to take in part of the neighbours' states, so their weight at the Fermi level can be too high.", "These states are calculated without spin–orbit coupling, which would split Ba 5p."], "structure": {"cell": {"a": 3.715, "c": 21.235}, "sites": [["Ba", "1a", 0, 0, 0], ["Ca", "1d", 0.5, 0.5, 0.5], ["Ca", "2h", 0.5, 0.5, 0.162], ["Ca", "2h", 0.5, 0.5, 0.3306], ["Zn", "2g", 0, 0, 0.2448], ["Zn", "2g", 0, 0, 0.416]], "relaxed_in": "r²SCAN", "starting_structure": "a calculated one from the Alexandria database"}, "values": {"filled_shells": {"Ba 5p": {"electrons_per_atom": 6.0, "centre_eV": -14.44, "lower_mark_eV": -15.0, "upper_mark_eV": -14.0}, "Zn 3d": {"electrons_per_atom": 10.0, "centre_eV": -7.13, "lower_mark_eV": -7.2, "upper_mark_eV": -7.0}}, "states_at_the_fermi_level_per_eV_per_atom": 0.71, "mean_states_per_eV_per_atom_in_ranges_from_the_fermi_level": {"−1.5 to 0 eV": 0.66, "−0.3 to 0 eV": 0.86, "0 to 0.3 eV": 0.68, "0 to 1.5 eV": 0.69}, "shares_at_the_fermi_level_percent": {"Ca 3d": 43, "Ba 5d": 19, "the rest": 38}, "states_at_the_fermi_level_per_eV_per_atom_of_its_element": {"Ba 5d": 1.36, "Ca 3d": 0.61, "Zn 3d": 0.005}}, "ground_state": {"method": "r²SCAN", "program": "our DFT code", "energy_above_hull_meV_per_atom": 32, "magnetic_order": "none"}, "notes_on_the_results": {"notes": ["Within 1.5 eV of the Fermi level the density of states, per eV and atom and averaged over about 0.1 eV, is highest (0.90) at −0.55 eV. Within 1.5 eV of the Fermi level it is lowest (0.36) at the lower end of that range."]}, "run_times": {"this_property": ["Our DFT code, r²SCAN single point with density of states, 2 runs (10 atoms, 300 k-points, 1,296-point k-mesh for the density of states): 24 to 28 s each on 16 vCPUs (AMD EPYC).", "Of these, the runs added for the analysis of the shells (methods run: r²SCAN) used 6.4 vCPU-minutes.", "Of these, the runs added for the analysis of the Fermi level (methods run: r²SCAN) used 7.5 vCPU-minutes.", "A calculation may also rest on runs that weren't added for it."]}}